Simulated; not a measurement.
{"formula": "Li3Sc3RhO8", "space_group": "R-3m", "property": "band gap", "method": {"name": "HSE06, without phonons or spin–orbit coupling", "program": "dft", "known_error": "In our one test on a magnet of a 4d or 5d metal HSE06's gap was about 2 eV wider than the measured one, and in 44 magnetic insulators of 3d metals it missed by 0.7 eV on average."}, "notes": ["Whether the gap is direct is judged in the zone of the magnetic cell, which is twice as large as the crystal's primitive cell and folds its bands.", "An atomic sphere holds only a third to three quarters of a 4d or 5d ion's spin.", "The remaining notes are on the crystal's structure and ground state.", "r²SCAN can choose the wrong magnetic order, or give one to a crystal that really has none."], "caution": "Some of these results are doubtful; see the notes after them.", "values": {"band_gap_eV": 1.75, "gap_type": "indirect", "least_direct_gap_eV": 1.82, "sizes_of_the_largest_moments_within_atomic_spheres_μB": {"Rh": 0.62}}, "structure": {"cell": {"a": 6.155, "c": 14.548}, "sites": [["Li", "9d", 0.5, 0, 0.5], ["Sc", "9e", 0.5, 0, 0], ["Rh", "3a", 0, 0, 0], ["O", "6c", 0, 0, 0.2582], ["O", "18h", 0.1588, 0.8412, 0.0755]], "relaxed_in": "r²SCAN", "starting_structure": "a calculated one from the Alexandria database"}, "ground_state": {"method": "r²SCAN", "program": "dft", "energy_above_hull_meV_per_atom": 74, "band_gap_eV": 0.23, "magnetic_order": "antiferromagnetic", "kind_of_order_is_decided_in_this_method": false}, "notes_on_the_results": {"notes": ["HSE06 can hold up moments and open a false gap in a compound of a 4d or 5d metal that is really a metal, as many ruthenates and molybdates are.", "The remaining notes are on the crystal's structure and ground state.", "The magnetic order is undecided, since the lowest states are too close to rank with confidence.", "The gap depends on the order: in r²SCAN and on the same k-points, another state, with a net moment of 1.0 μB per formula unit, has no gap.", "The ground state leaves out spin–orbit coupling, which is strong on Rh, and can change or remove the moments, and with them the order and any gap."]}, "run_times": {"this_property": ["HSE06 single point with band energies, 2 runs (30 atoms, 24 k-points, spin-polarised): 2.3 min (bands at 4 k-points) and 2.5 min (bands at 5 k-points) on 16 vCPUs (Intel Xeon)."]}}